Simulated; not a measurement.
{"formula": "Rb3Nb2AsSe11", "space_group": "Cc", "property": "relaxed structure and ground state", "method": {"name": "PBEsol", "program": "VASP 6.6.1", "in_general": "The crystal is relaxed with density functional theory in VASP, a plane-wave PAW code, using PBEsol, a GGA functional, with spin. DFT starts from a learned potential's guess (PET-MAD or PET-OMat) where that lies near the starting structure, and from the starting structure too where the guess goes far. A few collinear magnetic orders are tried wherever a moment survives, and the relaxation keeps the starting symmetry unless such an order lowers it. All this is at 0 K, for perfectly ordered crystals, without zero-point energy, spin–orbit coupling, a Hubbard U or long-range dispersion forces. VASP gives the energies, forces and stresses, and our own optimiser moves the atoms and the cell, with the stress corrected for the finite cutoff."}, "values": {"volume_Å3_per_atom": 28.83, "density_g_per_cm3": 4.7, "formation_energy_eV_per_atom": -0.729, "band_gap_eV": 1.09, "least_direct_gap_eV": 1.19, "magnetic_order": "none"}, "structure": {"cell": {"a": 14.914, "b": 13.423, "c": 9.894, "beta": 98.28}, "sites": [["Rb", "4a", 0, 0.071, 0], ["Rb", "4a", 0.1095, 0.4197, 0.7628], ["Rb", "4a", 0.2498, 0.0705, 0.6613], ["Nb", "4a", 0.1989, 0.2303, 0.2729], ["Nb", "4a", 0.38, 0.3046, 0.0835], ["As", "4a", 0.4646, 0.1719, 0.8116], ["Se", "4a", 0.0333, 0.1637, 0.6659], ["Se", "4a", 0.0847, 0.3113, 0.0852], ["Se", "4a", 0.1139, 0.3395, 0.4344], ["Se", "4a", 0.1299, 0.0812, 0.3314], ["Se", "4a", 0.2058, 0.2117, 0.0114], ["Se", "4a", 0.292, 0.4686, 0.0284], ["Se", "4a", 0.301, 0.4064, 0.2547], ["Se", "4a", 0.3266, 0.2559, 0.4793], ["Se", "4a", 0.3683, 0.1693, 0.2853], ["Se", "4a", 0.3968, 0.3324, 0.8257], ["Se", "4a", 0.3854, 0.1144, 0.003]], "relaxed_in": "PBEsol", "starting_structure": "a measured one from the Crystallography Open Database", "before_relaxation": {"space_group": "Cc", "cell": {"a": 15.111, "b": 13.242, "c": 10.041, "beta": 99.77}, "sites": [["Rb", "4a", 0, 0.0679, 0], ["Rb", "4a", 0.1149, 0.4234, 0.7541], ["Rb", "4a", 0.2502, 0.0785, 0.6734], ["Nb", "4a", 0.2013, 0.2259, 0.2726], ["Nb", "4a", 0.3851, 0.2929, 0.0881], ["As", "4a", 0.4683, 0.157, 0.822], ["Se", "4a", 0.0344, 0.1689, 0.6731], ["Se", "4a", 0.0906, 0.3072, 0.0764], ["Se", "4a", 0.1208, 0.3407, 0.4305], ["Se", "4a", 0.131, 0.0796, 0.3308], ["Se", "4a", 0.2054, 0.2043, 0.0143], ["Se", "4a", 0.2986, 0.4602, 0.025], ["Se", "4a", 0.3064, 0.4039, 0.2467], ["Se", "4a", 0.3319, 0.2492, 0.4788], ["Se", "4a", 0.3697, 0.1599, 0.2932], ["Se", "4a", 0.3976, 0.3171, 0.8299], ["Se", "4a", 0.4001, 0.0993, 0.0108]]}}, "measured": ["Measured at an unlisted temperature: a = 15.111 Å, b = 13.242 Å, c = 10.041 Å and β = 99.77° (Do and Kanatzidis, Journal of Alloys and Compounds 381, 41, 2004; COD 1536471). The relaxed volume is 1.0% smaller. In the measured cell, the relaxed fractional coordinates put every atom within 0.26 Å of its measured place. One Rb atom's nearest As in the measured crystal lies at 3.93 Å, and in the relaxed one those two lie 4.08 Å apart. One Se atom's nearest Se in the measured crystal lies at 2.37 Å, and in the relaxed one those two lie 2.44 Å apart. Either the calculation or the measurement may be at fault, since published coordinates are often much less sure than the cell."], "notes_on_the_results": {"notes": ["Relaxed Rb₃Nb₂AsSe₁₁: space group Cc, 34 atoms in the primitive cell, 28.83 Å³ per atom, 4.70 g/cm³", "Neighbours: Rb1 has 11 Se at 3.41 to 3.98 Å [1 more Se at 4.40 Å]. Rb2 has 11 Se at 3.43 to 4.10 Å and 1 As at 4.08 Å [1 more Se at 4.40 Å]. Rb3 has 9 Se at 3.32 to 4.09 Å and 1 As at 3.60 Å [1 more Se at 4.33 Å]. Nb1 and Nb2 have 7 Se at 2.35 to 2.88 Å. As has 3 Se (1 at 2.38, 1 at 2.39 and 1 at 2.49 Å) and 2 Rb at 3.60 and 4.08 Å. Se1 and Se4 have 1 Nb at 2.35 to 2.36 Å and 4 Rb at 3.32 to 3.70 Å. Se2 and Se6 have 1 Se at 2.38 to 2.44 Å, 1 Nb at 2.57 to 2.58 Å (Se–Se–Nb 63°) and 3 Rb (2 at 3.44 to 3.57 and 1 at 4.01 to 4.10 Å). Se3 has 1 As at 2.38 Å, 1 Nb at 2.63 Å (As–Se–Nb 99°) and 2 Rb at 3.43 and 3.65 Å. Se5 has 1 Se at 2.44 Å, 2 Nb at 2.62 and 2.88 Å and 4 Rb at 3.59 to 4.09 Å. Se7 has 1 Se at 2.38 Å, 2 Nb at 2.59 and 2.83 Å and 2 Rb at 3.57 and 3.70 Å. Se8 has 1 Se at 2.40 Å, 1 Nb at 2.61 Å (Se–Se–Nb 64°) and 2 Rb at 3.37 and 3.46 Å. Se9 has 2 Se at 2.40 and 2.94 Å, 2 Nb at 2.64 and 2.72 Å and 2 Rb at 3.79 and 3.83 Å. Se10 has 1 As at 2.39 Å, 1 Nb at 2.63 Å (As–Se–Nb 92°) and 2 Rb at 3.85 and 3.98 Å. Se11 has 1 As at 2.49 Å, 1 Nb at 2.68 Å, 2 Se at 2.94 and 2.99 Å and 3 Rb (1 at 3.69, 1 at 3.73 and 1 at 3.94 Å). The shortest Nb–Nb distance is 3.64 Å.", "Formation energy: −0.729 eV per atom, from bcc Rb (space group Im-3m), bcc Nb (space group Im-3m), grey As (space group R-3m) and trigonal Se (space group P3_121).", "Magnetism: no moments survive from a start with parallel spins.", "Band gap (PBEsol): 1.09 eV, indirect, from Γ to a point near k = (0.92, 0.07, −0.51). The least direct gap is 1.19 eV, at a point near k = (0.75, 0.01, −0.53). Here k is in the reciprocal axes of the conventional cell."]}, "run_times": {"this_calculation": ["The learned potential PET-MAD, first guess at the structure, which DFT may not use (34 atoms): 11 s on 4 vCPUs (AMD EPYC).", "VASP, PBEsol single point, 2 runs (34 atoms): 3.5 min (9 k-points, spin-polarised, light settings) and 10 min (24 k-points) on 32 vCPUs.", "The learned potential PET-OMat, finite-difference Hessian to precondition DFT's relaxation (34 atoms): 16 s on 4 vCPUs (Intel Xeon).", "VASP, PBEsol relaxation (34 atoms, 9 k-points, 7 steps): 13 min on 32 vCPUs (Intel Xeon).", "VASP, PBEsol single point with band energies (34 atoms, 12 k-points, bands at 128 k-points): 60 min on 32 vCPUs (Intel Xeon).", "Together these used 46 vCPU-hours."]}}